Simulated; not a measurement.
{"formula": "LiInSi", "space_group": "F-43m", "property": "relaxed structure and formation energy", "method": {"name": "r²SCAN", "program": "dft", "known_error": "On alloys and other crystals with few anions or none in our tests, it missed measured formation enthalpies by 0.05 eV per atom and volumes by 1.5% on average. Its competing phases and elements may have used any of our builds. Put on one zero, their energies agreed within 0.13 meV per atom in nine of ten, but about one magnetic run in fifty ended in another state."}, "notes": ["A learned potential took the relaxation's first steps, and DFT finished it. No distortion of lower symmetry was looked for, except any that an order of spins or orbitals brings, so the crystal may be unstable against one.", "The hull is built from a list of measured and predicted phases of these elements, in the same method. Most of those were relaxed by a learned potential and then loosely by DFT, which in a few left the potential's cell as it was.", "The formation energy is relative to bcc Li, tetragonal In and diamond Si.", "Our list of phases has no other structure of this formula, so none was compared."], "caution": "Some of these results are doubtful; see the notes after them.", "structure": {"cell": {"a": 6.233}, "sites": [["Li", "4a", 0, 0, 0], ["In", "4b", 0.5, 0.5, 0.5], ["Si", "4c", 0.25, 0.25, 0.25]], "relaxed_in": "r²SCAN", "before_relaxation": {"source": "a calculated one from the Alexandria database", "space_group": "F-43m", "cell": {"a": 6.274}, "sites": [["Li", "4a", 0, 0, 0], ["In", "4b", 0.5, 0.5, 0.5], ["Si", "4c", 0.25, 0.25, 0.25]]}}, "values": {"formation_energy_eV_per_atom": -0.21, "energy_above_hull_meV_per_atom": 37, "cohesive_energy_eV_per_atom": 3.09, "band_gap_eV": 0.4, "gap_is_direct": false, "least_direct_gap_eV": 0.99, "density_g_per_cm3": 4.11, "volume_Å3_per_atom": 20.18, "magnetic_order": "none", "dimensions_of_bonding": 3, "is_polar": false, "nearest_neighbours_Å": {"In–Si": 2.7, "Li–Si": 2.7}, "neighbours": {"Li": "4 Si at 2.70 Å and 6 In at 3.12 Å", "In": "4 Si at 2.70 Å and 6 Li at 3.12 Å", "Si": "4 In at 2.70 Å and 4 Li at 2.70 Å"}, "lowest_mixture_of_other_formulas": [{"formula": "Li5In6", "space_group": "P-1", "share_of_atoms": 0.367, "formation_energy_eV_per_atom": -0.364, "structure_is_from": "our own calculations"}, {"formula": "Si", "share_of_atoms": 0.333}, {"formula": "Li5In4", "space_group": "P-3m1", "share_of_atoms": 0.3, "formation_energy_eV_per_atom": -0.375, "structure_is_from": "the Materials Project"}], "energy_above_that_mixture_meV_per_atom": 37}, "notes_on_the_results": {"notes": ["With a gap as narrow as this crystal's, r²SCAN can put the wrong valley lowest, as it does in Ge.", "The relaxed crystal is itself among the listed phases, one built by analogy with a form of LiInGe.", "No moments survive from a start with parallel spins.", "The band gap is indirect, from Γ to X. The least direct gap lies at Γ.", "In r²SCAN, a gap as narrow as this crystal's is often half the real one, or less."]}, "run_times": {"relaxation_and_ground_state": ["The learned potential PET-MAD, first guess at the structure, which DFT may not use (3 atoms): 10 s on 4 vCPUs (Intel Xeon).", "r²SCAN single point, 2 runs (3 atoms): 6 s (5×5×5 k-mesh, spin-polarised) and 6 s (9×9×9 k-mesh) on 4 vCPUs (Intel Xeon).", "r²SCAN relaxation (3 atoms, 7×7×7 k-mesh, 4 steps): 5 s on 4 vCPUs (Intel Xeon).", "r²SCAN single point with band energies, 2 runs (3 atoms, 7×7×7 k-mesh): 5 s (bands at 5 k-points) and 7 s (bands at 73 k-points) on 4 vCPUs (Intel Xeon).", "Together these used 2.6 vCPU-minutes."]}}